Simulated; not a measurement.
{"property": "core-level binding energies and their shifts (XPS)", "surface": "bare Pt(111)", "species": "Cl2 (chlorine), after a reaction on the surface. It is split into 2 × Cl (bonded to the surface's Pt). Within the adsorbate 1 Cl–Cl bond opened.", "structure_from": "r²SCAN+rVV10 in our DFT code relaxed it, after a search with a learned potential. That search was for the whole adsorbate and met this product on the way, so other products may lie lower, and the barrier to it wasn't calculated. In that functional it lies at -3.22 eV from the clean slab and the free adsorbate.", "series": ["Core levels of the products of the adsorption of chlorinating gases on bare Pt(111), changing the gas", "Core levels of the products of the adsorption of Cl2 on the close-packed faces of bare metals, changing the metal"], "slab": "The slab was cut from the bulk crystal, with 4 atomic layers. The lowest 2 are held at the bulk's places. Here its cell has 64 Pt and 2 Cl in all, on 1.07 nm², which makes 0.94 of the added species per nm².", "definition": "A binding energy is the energy that takes one electron out of that atom's core shell, with the other electrons relaxed and the nuclei held, as in the main line of an X-ray photoelectron spectrum (XPS). It counts from the Fermi level. For a shift from a gas, the clean face's work function is added. A shift is this line less the other, so that a positive one is a higher binding energy. Its initial-state part is the change in the depth of the shell's Kohn–Sham level without a hole, and its final-state part is the rest, which is negative where the hole is better screened. Satellites, multiplets and vibrations are left out.", "method": "Plane-wave PAW DFT in VASP 6.6.1, in r²SCAN, RPBE and PBEsol, all on that one structure, with a cutoff of 450 eV, real-space projectors, Gaussian smearing of 0.15 eV, a Γ-centred 3×3 mesh, and the Coulomb kernel cut off across the vacuum. The PAW files are Pt and Cl_GW. Each energy is the difference of two self-consistent total energies, with and without the hole (ΔSCF). The hole is spherical and has no spin, and the rest of the core is frozen. The runs have no spin. The electron goes to the Fermi level. Our own classical correction, for a charge and its mirror image with the calculated dipole, takes out the repulsion of the hole's periodic images. Charges are Bader's, from critic2, and count the hole's own. They're only a rough guide to a shift, since a hole makes its atom's basin swell, and the border between two atoms of one element moves easily. So a species' gain of Bader electrons overstates what the hole draws from the slab, most of all where its atom is bonded to the surface. A bond here is a distance within about 0.4 Å of the sum of two covalent radii.", "scale": "The calculation gives only differences, so each functional is made to match one measured line of each element, which no shift depends on: Cl 2p3/2 at 207.39 eV in HCl gas (as given by Beach, 1985); Pt 4f7/2 at 71.07 eV from the Fermi level in platinum (as given by NIST Technical Note 1289).", "known_errors": "Our lab check was on faces of metals, clean and with atoms or small molecules. r²SCAN missed 19 measured shifts of the substrate's own top atoms by 0.07 eV on average, or 20% of their mean size (RPBE by 0.06 eV and PBEsol by 0.06 eV), and by 0.1 at most, and had the right sign in 15 of the 15 of 0.2 eV or more. It missed 34 binding energies by 0.20 eV on average, or 0.05% (RPBE by 0.26 eV and PBEsol by 0.27 eV), and by 0.7 at most. In a change of those from one species or surface to another it missed by 0.29 eV, or 23% of the changes' mean size. That met our own marks. On the molecules by which we chose the PAW files, r²SCAN's shifts differed on average from those of all-electron PySCF, whose whole core relaxes, by 0.09 eV for Cl (3%; 7 molecules; 0.03 eV in the final-state part alone) and 0.03 eV for Pt (2%; 3 molecules; 0.05 eV in the final-state part alone). In tests on Al, Cu or Ru, a line moved by 0.02 eV on average and 0.07 at most with the holes twice as far apart, at the same coverage (6 holes, in PBEsol); by 0.01 eV on average and 0.02 at most with a finer k-mesh (6 holes, in PBEsol); by 0.04 eV on average and 0.14 at most with a cutoff of 600 eV and exact projectors (6 holes, in r²SCAN). At the top of a tall species the holes' distance moved one by 0.11 eV. No thicker slab of a metal was tested. No shift of a surface species from a free molecule was checked against measurements, and such a one also has the error of the face's vacuum level. The lines are for this coverage, and include the field of the species in the other cells. In three PBEsol tests outside metals, a quarter of the coverage moved a line by 0.14 to 0.37 eV, or 14 to 27% of the species' change to the vacuum level. A line also depends on its structure: bonds 0.02 Å shorter moved one molecule's Hf 4f by 0.22 eV.", "substrate": {"about": "Its own lines are of a hole in a supercell of 64 atoms of the bulk crystal, at the slab's calculated lattice. The scales' crystals have lattices of their own, so even a pure metal's line can differ a little from the one that sets its scale.", "binding_energy_eV": {"Pt 4f7/2": {"r²SCAN": 71.06, "RPBE": 71.06, "PBEsol": 71.06}}, "clean_face's_work_function_eV": {"r²SCAN": 5.79, "RPBE": 5.53, "PBEsol": 5.84}, "work_function_with_the_species_in_r²SCAN_eV": 5.52}, "lines": [{"line": "Cl 2p3/2", "atom": "Cl1", "which_is": "Cl, bonded to 3 Pt of the surface", "atoms_like_it_with_itself": 2, "bond_lengths_ang": {"surface Pt": [2.46, 2.46, 2.49]}, "height_over_the_clean_face's_outermost_heavy_atom_ang": 1.8, "binding_energy_eV": {"r²SCAN": 198.37, "RPBE": 198.47, "PBEsol": 198.52}, "shifts": [{"from": "free Cl2's Cl bonded to Cl", "eV": {"r²SCAN": -3.76, "RPBE": -3.83, "PBEsol": -3.55}, "initial-state_part_in_r²SCAN_eV": 0.5, "final-state_part_in_r²SCAN_eV": -4.26}], "in_r²SCAN": {"bader_charge_without_and_with_the_hole_e": [-0.3, 0.03], "species'_gain_of_bader_electrons_with_the_hole": 0.68, "correction_for_the_hole's_images_already_included_eV": 0.0}}, {"line": "Pt 4f7/2", "atom": "Pt2", "which_is": "surface Pt bonded to 9 Pt, and to Cl of the species", "atoms_like_it_with_itself": 6, "bond_lengths_ang": {"Pt": "2.68 to 2.96", "species Cl": [2.46]}, "height_over_the_clean_face's_outermost_heavy_atom_ang": 0.0, "binding_energy_eV": {"r²SCAN": 70.95, "RPBE": 70.93, "PBEsol": 70.93}, "shifts": [{"from": "the substrate's own line", "eV": {"r²SCAN": -0.11, "RPBE": -0.13, "PBEsol": -0.13}, "initial-state_part_in_r²SCAN_eV": -0.19, "final-state_part_in_r²SCAN_eV": 0.08}], "in_r²SCAN": {"bader_charge_without_and_with_the_hole_e": [0.06, 0.1], "correction_for_the_hole's_images_already_included_eV": 0.0}}], "agreement_of_the_functionals": {"shifts_whose_sign_they_agree_on": 2, "shifts_whose_sign_they_disagree_on": 0, "their_mean_span": "0.15 eV, or 8% of the shifts' mean size"}, "clean_face's_top_atoms'_binding_energies_in_r²SCAN_eV": ["Pt bonded to 9 Pt, 0.0 Å deep: 70.72", "Pt bonded to 12 Pt, 2.3 Å deep: 71.01"], "structure": {"about": "In Å, with z along the outward normal. The atoms with lines are numbered, and the rest of the species and the slab's nearest atoms follow.", "cell_ang": [[11.102, 0.0, 0.0], [-5.551, 9.615, 0.0], [0.0, 0.0, 19.0]], "atoms": ["Cl1 0.00 0.00 0.00", "Pt2 0.04 -1.68 -1.80", "Cl 2.77 4.81 0.00", "Pt 1.47 0.81 -1.80", "Pt 2.81 3.13 -1.80", "Pt 4.25 5.61 -1.80", "Pt 1.28 5.67 -1.80", "Pt -1.49 0.86 -1.80", "Pt -0.02 -3.20 -4.01", "Pt 1.45 -4.04 -1.77", "Pt 2.82 -1.63 -1.81", "Pt 1.40 -0.81 -4.09", "Pt -1.38 -0.80 -4.09", "Pt -2.81 -1.58 -1.86"]}, "run_times": ["the ground state of a slab in VASP, in PBEsol and then RPBE and then r²SCAN (66 atoms): 2,030 s on 16 vCPUs (AMD EPYC).", "a core hole of a slab in VASP, in PBEsol and then RPBE and then r²SCAN, 2 runs (66 atoms): 1,531 to 1,867 s each on 16 vCPUs (AMD EPYC, Intel Xeon)."]}